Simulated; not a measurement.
{"formula": "Fr2Sb3", "space_group": "Fmmm", "property": "Mössbauer parameters", "of": {"nucleus": "121Sb"}, "method": {"name": "r²SCAN+rVV10", "program": "dft", "known_error": "In our tests its isomer shifts missed 16 measured ones by 0.5 mm/s on average, and its quadrupole couplings missed 83 measured ones of various elements, three of them Sb's, by 10% in the median."}, "notes": ["The parameters are for atoms at rest. Velocities are for the γ ray of 37.13 keV. The coupling is eQVzz, for the ground level's tabulated quadrupole moment Q of −543 mb (Stone, IAEA, INDC(NDS)-0833, 2021). A site's number counts its element's sites in the structure's order.", "The isomer shift is against InSb, from the density at the nucleus by a straight line that is fitted to the measured shifts of 16 sites. In our tests that line put InSb itself at +0.47 mm/s, and not at zero. How well it ranks similar crystals hasn't been tested.", "Spin–orbit coupling is left out, which can move the gradients at and beside Sb. In our tests it moved some heavy elements' by next to nothing, and Bi's in Bi₂Se₃ by over half.", "The remaining notes are on the crystal's structure and ground state.", "Nearly all the compounds of Fr from which the hull is built are copies of like elements' compounds, so a missing competing phase is likelier than usual."], "caution": "The crystal's structure or ground state is in some doubt; see the notes after the results.", "values": {"sites": {"Sb1": {"isomer_shift_mm_per_s": -1.0, "quadrupole_coupling_mm_per_s": 12.45, "Vzz_1e21_V_per_m2": -28.4, "asymmetry": 0.52, "Vzz_axis": "along b"}, "Sb2": {"isomer_shift_mm_per_s": -1.02, "quadrupole_coupling_mm_per_s": 12.75, "Vzz_1e21_V_per_m2": -29.1, "asymmetry": 0.52, "Vzz_axis": "along b"}}, "mean_isomer_shift_mm_per_s": -1.01}, "structure": {"cell": {"a": 10.039, "b": 11.628, "c": 16.897}, "sites": [["Fr", "8f", 0.25, 0.25, 0.25], ["Fr", "8h", 0, 0.2436, 0], ["Sb", "8i", 0, 0, 0.3353], ["Sb", "16n", 0.2393, 0, 0.4179]], "relaxed_in": "r²SCAN+rVV10", "starting_structure": "a guess, made by putting other elements into another crystal's structure, with its cell estimated from like compounds, by learned potentials and a fit to DFT's volumes"}, "ground_state": {"method": "r²SCAN+rVV10", "program": "dft", "energy_above_hull_meV_per_atom": 18, "magnetic_order": "none"}, "notes_on_the_results": {"notes": ["By Löwdin's projections, Sb1's valence shell holds 1.74 s and 3.68 p electrons, of which the p orbital along the axis of Vzz holds 1.53 electrons, and the two across it 1.07 each on average; Sb2's valence shell holds 1.74 s and 3.67 p electrons, of which the p orbital along the axis of Vzz holds 1.53 electrons, and the two across it 1.07 each on average. These counts move charge from anions to cations, so they compare only between sites with like neighbours, and to about 0.03 electron. In our tests such counts followed large changes of a gradient, but not always those of about 10%. In a few test crystals an s electron was worth about −19 mm/s of shift, and a p electron +1.", "The remaining notes are on the crystal's structure and ground state.", "In r²SCAN+rVV10, a gap as narrow as this crystal's is often half the real one, or less."]}, "run_times": {"this_property": ["r²SCAN+rVV10 single point with electric field gradients (10 atoms, 96 k-points): 58 s on 4 vCPUs (Intel Xeon).", "r²SCAN+rVV10 single point (10 atoms, 96 k-points): 88 s on 4 vCPUs (Intel Xeon).", "Together these used 9.7 vCPU-minutes."]}}